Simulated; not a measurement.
{"film": "amorphous GeSe", "gas": "HCl", "bond": "Ge–Ge", "reaction": "Ge–Ge + HCl → Ge–Cl + H–Ge", "method": "Plane-wave PAW DFT in VASP 6.6.1, at Γ, in fixed periodic cells with one molecule and no spin. The learned potential PET-MAD, with D3(BJ), proposed paths from each bond's roomiest sides, chose the bonds that DFT repeats, and chose the optimiser's steps. r²SCAN+rVV10 converged every minimum and saddle on its own forces at 400 eV, and relaxed down both sides of each saddle. Vibrations, and the energies that an outcome or a doubt quotes, are also at those settings. The other energies are single points at those structures, at 600 eV and with harder PAW datasets for most non-metals, in r²SCAN+rVV10, r²SCAN, rev-vdW-DF2 and PBE0-D3(BJ), of which the last three may prefer other structures. The top and the products were also tried as a triplet and with opposed spins, in r²SCAN+rVV10.", "cells": "The film is modelled by 6 periodic cells, with no surface, which were chosen from 10 for a low energy and a wide gap. First a learned NEP potential quenched them from the melt at a median of about 0.5 K/ps under 0.3 GPa, and the learned PET-MAD-S 1.6 annealed those. r²SCAN, in an earlier build of our DFT code, then aged each by keeping whichever of over 100 local disturbances lowered it, and r²SCAN+rVV10 relaxed it to zero stress. This record uses 3 of them, with their atoms relaxed again in VASP.", "atoms_in_a_cell": {"Ge": 52, "Se": 52}, "check_against_measurements": "These reactions missed our check against the literature, which is thin, and covers only H₂O and H₂ at Si–O, Ge–O, Si–Si and Si–N. With zero-point energies, r²SCAN+rVV10's lowest energies of reaction were 0.5 to 1.6 eV under four measured enthalpies, in silica, a sodium silicate and amorphous silicon, with one sign right. That mean error of 1.1 eV, or 530% of their size, misses both our first mark of 35% and the looser 0.3 eV that replaced it. Looking afterwards, we found each measured value between our lowest and typical ones, so these quickly made cells' most strained bonds are probably weaker than those that such measurements see. Only two of three measured orders were right, as H₂ came out harder to free from silicon than from its nitride. Two barriers met their mark of 25% on average, which says little: H₂'s release from silicon was 36% too high, and SiO₂'s typical barrier for H₂O matched a value that a model only extrapolates from the growth of cracks.", "known_errors": "In 14 such reactions of small molecules, all four functionals put the top too low against CCSD(T), by 0.16 to 0.23 eV on average (12 to 18%). So their agreement doesn't bound the error, and a rate may be 10³ to 10⁴ times too high at 25 °C, though tunnelling would raise the true one. Their energies of reaction were 0.03 to 0.05 eV off (4 to 8%). At 26 bonds in films, none of them a sulphide or selenide, our second DFT code agreed in r²SCAN+rVV10 to about 0.01 eV (1 to 2%). So did a 2×2×2 mesh, but for In₂O₃ and silicon's Si–Si, where it was 0.05 to 0.08 eV higher (3 to 13%). The search can miss the molecule's lowest pose near a bond, which leaves a barrier too low. The rest is by the learned potential. In a cell twice as wide, tops moved by 0.05 eV on average (3%) and products by 0.08 eV (13%), mostly down. The choice of random bonds leaves a typical value unsure by about 0.2 eV (11% of a top, and 27% of an energy of reaction), and a lowest value depends on these cells' few most strained bonds. In eight cases of silicon's compounds with no metal, a search with twice the effort moved no lowest or median top or energy of reaction by over 0.07 eV (7% of their mean size).", "definitions": "The molecule H–Y splits across one of the film's bonds M–X, to give M–Y and X–H. Here M is Ge, X is Ge, and Y is the molecule's Cl. Energies over the free gas include the strain of making room in a cell of fixed volume, which a surface would spare, and which can outweigh the bonds' own energies in a dense film or for a large molecule. The molecule reacts alone, inside the film. A second molecule, a surface, a charge or a radical can lower the barrier greatly. Other reactions, as where H goes to an atom that isn't bonded to M, weren't searched, and may be easier or end lower. These products too may lie lower once they have moved further apart. The top is the path's highest saddle, and the barrier counts from the lowest minimum found before it, which is usually the intact molecule near the bond or bound to M. Its way through the film to that minimum isn't included, and may be the slower step. The potential also proposed other forms of the molecule and of the products near the path's two ends, and the ways between those and the path weren't followed. The energy of reaction is that of the products' lowest form found. Where the film relaxed lower once the gas was taken away, energies count from that. Rates are for one bond, by harmonic transition-state theory, with no tunnelling or back reaction. Only the molecule, M, X and X's own H vibrate, none more softly than 60 cm⁻¹. A prefactor goes with the barrier as given, and so holds the zero-point term. The rate at 1 bar is the rate once there times the chance that a molecule is there, in equilibrium with an ideal gas, and free energies have each gas at 1 bar. The film needn't last at these temperatures.", "search": "The cells have 204 such bonds, counting each from both ends. The potential searched 24 at random, and 24 more whose tops or products were their cell's lowest in a quicker look at the rest. At the random ones it found products that didn't last at 12, other bonds reacting too or instead at 4, a saddle at 4, no path at 3 and the molecule falling apart once it was put there at 1. Those counts aren't DFT's.", "summary_eV": {"the lowest top over the free gas": {"r²SCAN+rVV10": 0.7, "r²SCAN": 0.99, "rev-vdW-DF2": 0.83, "PBE0-D3(BJ)": 0.74, "note": "Of the 6 bonds studied, the molecule splits at another bond first at 1. M and X stay bonded."}, "the barrier at the bond with the lowest top": {"r²SCAN+rVV10": 0.67, "r²SCAN": 0.67, "rev-vdW-DF2": 0.82, "PBE0-D3(BJ)": 0.79, "note": "Of the 6 bonds studied, the molecule splits at another bond first at 1. M and X stay bonded."}, "the lowest energy of reaction": {"r²SCAN+rVV10": -0.42, "r²SCAN": -0.16, "rev-vdW-DF2": -0.4, "PBE0-D3(BJ)": -0.41}, "a typical top over the free gas": {"r²SCAN+rVV10": 1.71, "r²SCAN": 2.0, "rev-vdW-DF2": 1.5, "PBE0-D3(BJ)": 1.77, "note": "It's over 3 bonds. The potential found a path of this reaction's own at only 5 of 24 random bonds. A doubt at one of them: The path's stretches weren't all joined by saddles' own descents, so it may have a further hump."}, "a typical barrier": {"r²SCAN+rVV10": 1.47, "r²SCAN": 1.48, "rev-vdW-DF2": 1.24, "PBE0-D3(BJ)": 1.59, "note": "It's over 3 bonds. The potential found a path of this reaction's own at only 5 of 24 random bonds. A doubt at one of them: The path's stretches weren't all joined by saddles' own descents, so it may have a further hump."}, "a typical energy of reaction": {"r²SCAN+rVV10": 0.91, "r²SCAN": 1.19, "rev-vdW-DF2": 0.94, "PBE0-D3(BJ)": 0.86, "note": "It's over 3 bonds. The potential found a path of this reaction's own at only 5 of 24 random bonds."}}, "methods_agree_on": {"the sign of the lowest energy of reaction": true, "the sign of a typical energy of reaction": true, "the order of the bonds' tops": true, "the order of their energies of reaction": true}, "bonds": [{"cell": 1, "atoms_M_and_X": [5, 41], "chosen_for": "a low top", "outcome": "The path has 2 saddles. M and X stay bonded in the products.", "over_the_free_gas_and_the_bare_film_eV": {"before the top": {"r²SCAN+rVV10": 0.03, "r²SCAN": 0.33, "rev-vdW-DF2": 0.0, "PBE0-D3(BJ)": -0.06}, "top": {"r²SCAN+rVV10": 0.7, "r²SCAN": 0.99, "rev-vdW-DF2": 0.83, "PBE0-D3(BJ)": 0.74}, "products": {"r²SCAN+rVV10": 0.29, "r²SCAN": 0.57, "rev-vdW-DF2": 0.45, "PBE0-D3(BJ)": 0.33}}, "barrier_eV": {"r²SCAN+rVV10": 0.67, "r²SCAN": 0.67, "rev-vdW-DF2": 0.82, "PBE0-D3(BJ)": 0.79}, "r²SCAN+rVV10": {"zero-point_energies_to_add_eV": {"before the top": 0.02, "top": -0.02, "products": 0.05}, "top's_imaginary_wavenumber_with_the_rest_of_the_film_held_per_cm": 567, "each_step's_start,_saddle_and_end_over_the_path's_start,_at_the_search's_settings,_eV": [[0.0, 0.69, 0.2], [0.2, 0.33, 0.27]], "bare_film": {"M's_neighbours_Å": "Se 2.46, Se 2.46, Se 2.47, Ge 2.60", "X's_neighbours_Å": "Se 2.47, Ge 2.60, Se 2.64", "angles_at_X_from_M_degrees": [92, 93], "distances_Å": {"M–X": 2.6}, "Bader_charges": {"M": 0.67, "X": 0.6}, "gap_at_Γ_eV": {"r²SCAN+rVV10": 1.0, "PBE0-D3(BJ)": 1.99}}, "before the top": {"distances_Å": {"M–X": 2.61, "M–Y": 3.49, "Y–H": 1.39, "X–H": 3.15}, "Bader_charges": {"M": 0.69, "X": 0.61, "Y": -0.48, "H": 0.33}, "Y's_neighbours_Å": "H 1.39", "gap_at_Γ_eV": {"r²SCAN+rVV10": 1.07, "PBE0-D3(BJ)": 2.06}}, "top": {"distances_Å": {"M–X": 2.48, "M–Y": 3.55, "Y–H": 1.8, "X–H": 1.64}, "Bader_charges": {"M": 0.71, "X": 0.7, "Y": -0.58, "H": 0.04}, "gap_at_Γ_eV": {"r²SCAN+rVV10": 1.08, "PBE0-D3(BJ)": 2.06}}, "products": {"distances_Å": {"M–X": 2.5, "M–Y": 2.39, "Y–H": 3.11, "X–H": 1.54}, "Bader_charges": {"M": 0.96, "X": 0.83, "Y": -0.6, "H": -0.24}, "Y's_neighbours_Å": "Ge 2.39", "gap_at_Γ_eV": {"r²SCAN+rVV10": 0.8, "PBE0-D3(BJ)": 1.81}}, "atoms_about_M_at_the_top_Å": "Ge(M) 0.00 0.00 0.00; Se 1.79 1.31 -0.95; Se 0.73 -0.27 2.30; Se -0.08 -2.34 -0.64; Ge(X) -2.06 1.13 -0.81; H(H) -2.33 1.94 0.59; Cl(Y) -1.70 2.13 2.27; Se -3.07 -0.62 1.68; Se -1.11 2.19 -2.90; Se -3.21 -0.51 -2.11; Se -1.38 4.47 0.03; Ge -0.85 2.30 4.98; Se -4.93 2.55 1.16", "rates": {"25 °C": {"log10_prefactor_per_s": 13.4, "log10_rate_once_there_per_s": 2.0, "log10_rate_at_1_bar_per_s": -6.3, "its_range_over_the_methods": [-11.2, -6.3], "free_energy_of_reaction_eV": 0.78}, "400 °C": {"log10_prefactor_per_s": 13.1, "log10_rate_once_there_per_s": 8.1, "log10_rate_at_1_bar_per_s": 0.1, "its_range_over_the_methods": [-2.0, 0.1], "free_energy_of_reaction_eV": 1.37}, "900 °C": {"log10_prefactor_per_s": 13.1, "log10_rate_once_there_per_s": 10.2, "log10_rate_at_1_bar_per_s": 2.5, "its_range_over_the_methods": [1.3, 2.5], "free_energy_of_reaction_eV": 2.11}}}}, {"cell": 3, "atoms_M_and_X": [3, 50], "chosen_for": "being typical", "outcome": "The path has one saddle. The products' lowest form is 0.25 eV under the path's own end.", "over_the_free_gas_and_the_bare_film_eV": {"before the top": {"r²SCAN+rVV10": 0.54, "r²SCAN": 0.82, "rev-vdW-DF2": 0.59, "PBE0-D3(BJ)": 0.48}, "top": {"r²SCAN+rVV10": 1.63, "r²SCAN": 1.92, "rev-vdW-DF2": 1.52, "PBE0-D3(BJ)": 1.69}, "products": {"r²SCAN+rVV10": 0.11, "r²SCAN": 0.38, "rev-vdW-DF2": 0.27, "PBE0-D3(BJ)": -0.02}}, "barrier_eV": {"r²SCAN+rVV10": 1.09, "r²SCAN": 1.1, "rev-vdW-DF2": 0.93, "PBE0-D3(BJ)": 1.21}, "r²SCAN+rVV10": {"zero-point_energies_to_add_eV": {"before the top": 0.05, "top": -0.04, "products": 0.06}, "top's_imaginary_wavenumber_with_the_rest_of_the_film_held_per_cm": 840, "bare_film": {"M's_neighbours_Å": "Se 2.37, Se 2.41, Se 2.43, Ge 2.50", "X's_neighbours_Å": "Ge 2.50, Ge 2.50, Ge 2.52, Ge 2.52", "angles_at_X_from_M_degrees": [82, 107, 112], "distances_Å": {"M–X": 2.5}, "Bader_charges": {"M": 0.71, "X": 0.08}, "gap_at_Γ_eV": {"r²SCAN+rVV10": 0.94, "PBE0-D3(BJ)": 1.97}}, "before the top": {"distances_Å": {"M–X": 2.51, "M–Y": 2.99, "Y–H": 1.34, "X–H": 4.01}, "Bader_charges": {"M": 0.75, "X": 0.08, "Y": -0.42, "H": 0.33}, "Y's_neighbours_Å": "H 1.34", "gap_at_Γ_eV": {"r²SCAN+rVV10": 0.92, "PBE0-D3(BJ)": 1.94}}, "top": {"distances_Å": {"M–X": 2.83, "M–Y": 2.97, "Y–H": 1.84, "X–H": 1.96}, "Bader_charges": {"M": 0.92, "X": 0.18, "Y": -0.55, "H": -0.1}, "other_bonds_changed": {"made": {"Ge(M)–H(H)": 1}}, "gap_at_Γ_eV": {"r²SCAN+rVV10": 0.77, "PBE0-D3(BJ)": 1.8}}, "products": {"distances_Å": {"M–X": 3.86, "M–Y": 2.15, "Y–H": 4.63, "X–H": 1.55}, "Bader_charges": {"M": 1.17, "X": 0.35, "Y": -0.56, "H": -0.29}, "Y's_neighbours_Å": "Ge 2.15", "gap_at_Γ_eV": {"r²SCAN+rVV10": 1.12, "PBE0-D3(BJ)": 2.17}}, "atoms_about_M_at_the_top_Å": "Ge(M) 0.00 0.00 0.00; H(H) 0.54 0.87 1.41; Se 1.15 -0.17 -2.03; Se -2.20 0.84 -0.32; Se -0.19 -2.10 1.16; Ge(X) 2.48 0.63 1.21; Cl(Y) -0.56 0.57 2.86; Ge 2.20 -1.82 1.77; Ge 4.00 1.19 -0.74; Ge 2.21 1.55 3.62; Se 0.36 2.94 4.06", "rates": {"25 °C": {"log10_prefactor_per_s": 14.5, "log10_rate_once_there_per_s": -3.9, "log10_rate_at_1_bar_per_s": -21.2, "its_range_over_the_methods": [-26.2, -19.3], "free_energy_of_reaction_eV": 0.6}, "400 °C": {"log10_prefactor_per_s": 13.9, "log10_rate_once_there_per_s": 5.8, "log10_rate_at_1_bar_per_s": -6.1, "its_range_over_the_methods": [-8.4, -5.3], "free_energy_of_reaction_eV": 1.19}, "900 °C": {"log10_prefactor_per_s": 13.8, "log10_rate_once_there_per_s": 9.1, "log10_rate_at_1_bar_per_s": -0.8, "its_range_over_the_methods": [-2.1, -0.4], "free_energy_of_reaction_eV": 1.93}}}}, {"cell": 3, "atoms_M_and_X": [10, 37], "chosen_for": "low products", "outcome": "By the potential, the molecule splits at another bond first, so only these products are given, as DFT relaxed them from the potential's.", "over_the_free_gas_and_the_bare_film_eV": {"products": {"r²SCAN+rVV10": -0.42, "r²SCAN": -0.16, "rev-vdW-DF2": -0.4, "PBE0-D3(BJ)": -0.41}}, "r²SCAN+rVV10": {"zero-point_energies_to_add_eV": {"products": 0.05}, "bare_film": {"M's_neighbours_Å": "Se 2.46, Se 2.54, Ge 2.59", "X's_neighbours_Å": "Se 2.37, Se 2.43, Se 2.45, Ge 2.59", "angles_at_X_from_M_degrees": [107, 116, 122], "distances_Å": {"M–X": 2.59}, "Bader_charges": {"M": 0.52, "X": 0.66}, "gap_at_Γ_eV": {"r²SCAN+rVV10": 0.94, "PBE0-D3(BJ)": 1.97}}, "products": {"distances_Å": {"M–X": 4.13, "M–Y": 2.25, "Y–H": 4.9, "X–H": 1.54}, "Bader_charges": {"M": 0.82, "X": 1.07, "Y": -0.6, "H": -0.28}, "Y's_neighbours_Å": "Ge 2.25", "gap_at_Γ_eV": {"r²SCAN+rVV10": 0.94, "PBE0-D3(BJ)": 1.96}}, "atoms_about_M_in_the_products_Å": "Ge(M) 0.00 0.00 0.00; Cl(Y) 2.00 0.13 -1.01; Se -1.05 2.07 -1.06; Se 0.87 1.07 2.19; H(H) -2.26 0.50 1.36; Ge(X) -3.30 1.42 2.03; Se -2.26 3.51 2.51; Se -3.47 0.63 4.25; Se -5.24 1.78 0.82", "rates": {"25 °C": {"free_energy_of_reaction_eV": 0.04}, "400 °C": {"free_energy_of_reaction_eV": 0.58}, "900 °C": {"free_energy_of_reaction_eV": 1.26}}}}, {"cell": 3, "atoms_M_and_X": [20, 42], "chosen_for": "being typical", "outcome": "The path has 2 saddles.", "over_the_free_gas_and_the_bare_film_eV": {"before the top": {"r²SCAN+rVV10": -0.36, "r²SCAN": -0.09, "rev-vdW-DF2": -0.39, "PBE0-D3(BJ)": -0.4}, "top": {"r²SCAN+rVV10": 1.62, "r²SCAN": 1.89, "rev-vdW-DF2": 1.37, "PBE0-D3(BJ)": 1.68}, "products": {"r²SCAN+rVV10": 1.34, "r²SCAN": 1.63, "rev-vdW-DF2": 1.29, "PBE0-D3(BJ)": 1.41}}, "barrier_eV": {"r²SCAN+rVV10": 1.98, "r²SCAN": 1.98, "rev-vdW-DF2": 1.76, "PBE0-D3(BJ)": 2.08}, "r²SCAN+rVV10": {"zero-point_energies_to_add_eV": {"before the top": 0.03, "top": -0.01, "products": 0.03}, "top's_imaginary_wavenumber_with_the_rest_of_the_film_held_per_cm": 151, "each_step's_start,_saddle_and_end_over_the_path's_start,_at_the_search's_settings,_eV": [[0.0, 1.99, 1.8], [1.74, 1.95, 1.75]], "bare_film": {"M's_neighbours_Å": "Se 2.34, Se 2.46, Ge 2.47, Ge 2.51", "X's_neighbours_Å": "Se 2.39, Se 2.41, Ge 2.47, Ge 2.52", "angles_at_X_from_M_degrees": [91, 102, 151], "distances_Å": {"M–X": 2.47}, "Bader_charges": {"M": 0.53, "X": 0.52}, "gap_at_Γ_eV": {"r²SCAN+rVV10": 0.94, "PBE0-D3(BJ)": 1.97}}, "before the top": {"distances_Å": {"M–X": 2.46, "M–Y": 5.17, "Y–H": 1.3, "X–H": 4.24}, "Bader_charges": {"M": 0.53, "X": 0.52, "Y": -0.37, "H": 0.3}, "Y's_neighbours_Å": "H 1.30", "gap_at_Γ_eV": {"r²SCAN+rVV10": 0.95, "PBE0-D3(BJ)": 1.97}}, "top": {"distances_Å": {"M–X": 3.15, "M–Y": 4.51, "Y–H": 2.26, "X–H": 1.58}, "Bader_charges": {"M": 0.59, "X": 0.75, "Y": -0.63, "H": -0.13}, "gap_at_Γ_eV": {"r²SCAN+rVV10": 0.92, "PBE0-D3(BJ)": 1.96}}, "products": {"distances_Å": {"M–X": 3.2, "M–Y": 2.25, "Y–H": 2.8, "X–H": 1.61}, "Bader_charges": {"M": 0.86, "X": 0.83, "Y": -0.6, "H": -0.33}, "Y's_neighbours_Å": "Ge 2.25", "gap_at_Γ_eV": {"r²SCAN+rVV10": 0.83, "PBE0-D3(BJ)": 1.85}}, "atoms_about_M_at_the_top_Å": "Ge(M) 0.00 0.00 0.00; Se 0.09 -1.84 -1.36; Se -1.02 -0.43 2.14; Ge -0.24 2.40 -0.68; H(H) 2.55 -1.10 0.09; Se -2.25 1.11 -1.45; Ge(X) 2.98 0.11 1.01; Se 3.09 2.11 -0.27; Se 2.12 0.70 3.15; Se 1.93 -2.92 1.87; Cl(Y) 3.30 -2.89 -1.08; Se 5.24 -0.64 -1.44; Ge 5.22 -0.48 1.83", "rates": {"25 °C": {"log10_prefactor_per_s": 13.1, "log10_rate_once_there_per_s": -20.3, "log10_rate_at_1_bar_per_s": -21.3, "its_range_over_the_methods": [-25.9, -17.2], "free_energy_of_reaction_eV": 1.79}, "400 °C": {"log10_prefactor_per_s": 12.7, "log10_rate_once_there_per_s": -2.1, "log10_rate_at_1_bar_per_s": -6.0, "its_range_over_the_methods": [-8.1, -4.2], "free_energy_of_reaction_eV": 2.33}, "900 °C": {"log10_prefactor_per_s": 12.6, "log10_rate_once_there_per_s": 4.1, "log10_rate_at_1_bar_per_s": -0.7, "its_range_over_the_methods": [-1.9, 0.4], "free_energy_of_reaction_eV": 3.02}}}, "doubts": ["Some of these results are doubtful; see the notes after them."], "notes_on_the_results": {"doubts": ["The path's stretches weren't all joined by saddles' own descents, so it may have a further hump."]}}, {"cell": 3, "atoms_M_and_X": [44, 36], "chosen_for": "a low top", "outcome": "The path has one saddle. M and X stay bonded in the products.", "over_the_free_gas_and_the_bare_film_eV": {"before the top": {"r²SCAN+rVV10": 0.33, "r²SCAN": 0.61, "rev-vdW-DF2": 0.22, "PBE0-D3(BJ)": 0.29}, "top": {"r²SCAN+rVV10": 0.84, "r²SCAN": 1.12, "rev-vdW-DF2": 0.87, "PBE0-D3(BJ)": 0.93}, "products": {"r²SCAN+rVV10": 0.24, "r²SCAN": 0.51, "rev-vdW-DF2": 0.44, "PBE0-D3(BJ)": 0.25}}, "barrier_eV": {"r²SCAN+rVV10": 0.51, "r²SCAN": 0.51, "rev-vdW-DF2": 0.65, "PBE0-D3(BJ)": 0.64}, "r²SCAN+rVV10": {"zero-point_energies_to_add_eV": {"before the top": 0.02, "top": -0.03, "products": 0.06}, "top's_imaginary_wavenumber_with_the_rest_of_the_film_held_per_cm": 583, "bare_film": {"M's_neighbours_Å": "Se 2.42, Se 2.42, Se 2.49, Ge 2.58", "X's_neighbours_Å": "Se 2.55, Ge 2.57, Ge 2.58", "angles_at_X_from_M_degrees": [93, 97], "distances_Å": {"M–X": 2.58}, "Bader_charges": {"M": 0.64, "X": 0.4}, "gap_at_Γ_eV": {"r²SCAN+rVV10": 0.94, "PBE0-D3(BJ)": 1.97}}, "before the top": {"distances_Å": {"M–X": 2.61, "M–Y": 3.41, "Y–H": 1.4, "X–H": 4.18}, "Bader_charges": {"M": 0.65, "X": 0.43, "Y": -0.49, "H": 0.32}, "Y's_neighbours_Å": "H 1.40", "gap_at_Γ_eV": {"r²SCAN+rVV10": 0.93, "PBE0-D3(BJ)": 1.97}}, "top": {"distances_Å": {"M–X": 2.52, "M–Y": 3.12, "Y–H": 1.72, "X–H": 1.66}, "Bader_charges": {"M": 0.71, "X": 0.45, "Y": -0.56, "H": 0.06}, "gap_at_Γ_eV": {"r²SCAN+rVV10": 0.92, "PBE0-D3(BJ)": 1.94}}, "products": {"distances_Å": {"M–X": 2.49, "M–Y": 2.32, "Y–H": 2.88, "X–H": 1.54}, "Bader_charges": {"M": 0.89, "X": 0.63, "Y": -0.62, "H": -0.26}, "Y's_neighbours_Å": "Ge 2.32", "gap_at_Γ_eV": {"r²SCAN+rVV10": 0.98, "PBE0-D3(BJ)": 2.01}}, "atoms_about_M_at_the_top_Å": "Ge(M) 0.00 0.00 0.00; Se -1.22 1.77 -1.06; Se 2.18 0.84 0.55; Se -1.07 -0.43 2.20; Ge(X) -0.34 -2.19 -1.20; H(H) 0.92 -1.75 -2.19; Cl(Y) 2.05 -0.46 -2.30; Se 0.28 -3.77 0.51; Ge -2.77 -2.60 -1.58", "rates": {"25 °C": {"log10_prefactor_per_s": 13.3, "log10_rate_once_there_per_s": 4.7, "log10_rate_at_1_bar_per_s": -8.4, "its_range_over_the_methods": [-13.2, -8.4], "free_energy_of_reaction_eV": 0.74}, "400 °C": {"log10_prefactor_per_s": 13.1, "log10_rate_once_there_per_s": 9.2, "log10_rate_at_1_bar_per_s": -0.7, "its_range_over_the_methods": [-2.8, -0.7], "free_energy_of_reaction_eV": 1.33}, "900 °C": {"log10_prefactor_per_s": 13.0, "log10_rate_once_there_per_s": 10.8, "log10_rate_at_1_bar_per_s": 2.1, "its_range_over_the_methods": [0.9, 2.1], "free_energy_of_reaction_eV": 2.08}}}}, {"cell": 3, "atoms_M_and_X": [50, 4], "chosen_for": "being typical", "outcome": "The path has one saddle. The barrier counts from another minimum of the molecule's, which lies 0.46 eV under the path's start.", "over_the_free_gas_and_the_bare_film_eV": {"before the top": {"r²SCAN+rVV10": 0.54, "r²SCAN": 0.82, "rev-vdW-DF2": 0.59, "PBE0-D3(BJ)": 0.48}, "top": {"r²SCAN+rVV10": 1.88, "r²SCAN": 2.18, "rev-vdW-DF2": 1.61, "PBE0-D3(BJ)": 1.95}, "products": {"r²SCAN+rVV10": 1.29, "r²SCAN": 1.56, "rev-vdW-DF2": 1.26, "PBE0-D3(BJ)": 1.18}}, "barrier_eV": {"r²SCAN+rVV10": 1.34, "r²SCAN": 1.35, "rev-vdW-DF2": 1.02, "PBE0-D3(BJ)": 1.47}, "r²SCAN+rVV10": {"zero-point_energies_to_add_eV": {"before the top": 0.05, "top": -0.05, "products": 0.06}, "top's_imaginary_wavenumber_with_the_rest_of_the_film_held_per_cm": 811, "bare_film": {"M's_neighbours_Å": "Ge 2.50, Ge 2.50, Ge 2.52, Ge 2.52", "X's_neighbours_Å": "Se 2.36, Se 2.37, Ge 2.52, Ge 2.52", "angles_at_X_from_M_degrees": [85, 114, 120], "distances_Å": {"M–X": 2.52}, "Bader_charges": {"M": 0.08, "X": 0.54}, "gap_at_Γ_eV": {"r²SCAN+rVV10": 0.94, "PBE0-D3(BJ)": 1.97}}, "before the top": {"distances_Å": {"M–X": 2.56, "M–Y": 3.79, "Y–H": 1.34, "X–H": 3.73}, "Bader_charges": {"M": 0.08, "X": 0.55, "Y": -0.42, "H": 0.33}, "Y's_neighbours_Å": "H 1.34", "gap_at_Γ_eV": {"r²SCAN+rVV10": 0.93, "PBE0-D3(BJ)": 1.95}}, "top": {"distances_Å": {"M–X": 2.98, "M–Y": 3.11, "Y–H": 1.77, "X–H": 1.9}, "Bader_charges": {"M": 0.26, "X": 0.63, "Y": -0.57, "H": -0.09}, "other_bonds_changed": {"made": {"Ge–Se": 1}}, "gap_at_Γ_eV": {"r²SCAN+rVV10": 0.71, "PBE0-D3(BJ)": 1.74}}, "products": {"distances_Å": {"M–X": 3.68, "M–Y": 2.24, "Y–H": 2.53, "X–H": 1.55}, "Bader_charges": {"M": 0.45, "X": 0.81, "Y": -0.57, "H": -0.3}, "Y's_neighbours_Å": "Ge 2.24", "other_bonds_changed": {"made": {"Ge–Se": 1}}, "gap_at_Γ_eV": {"r²SCAN+rVV10": 0.87, "PBE0-D3(BJ)": 1.92}}, "atoms_about_M_at_the_top_Å": "Ge(M) 0.00 0.00 0.00; H(H) -0.63 1.38 1.05; Ge -2.25 -0.35 -0.96; Ge -0.18 -2.40 0.72; Ge 1.60 0.72 -1.81; Ge(X) -0.40 0.80 2.84; Cl(Y) -1.70 2.58 0.29; Ge 0.14 -1.64 3.07; Se 1.18 3.65 0.44; Se 1.30 2.17 3.69; Se -2.40 1.86 3.54; Se -4.39 3.52 0.28", "rates": {"25 °C": {"log10_prefactor_per_s": 14.4, "log10_rate_once_there_per_s": -8.1, "log10_rate_at_1_bar_per_s": -25.4, "its_range_over_the_methods": [-30.5, -20.8], "free_energy_of_reaction_eV": 1.78}, "400 °C": {"log10_prefactor_per_s": 13.7, "log10_rate_once_there_per_s": 3.7, "log10_rate_at_1_bar_per_s": -8.2, "its_range_over_the_methods": [-10.4, -6.1], "free_energy_of_reaction_eV": 2.36}, "900 °C": {"log10_prefactor_per_s": 13.6, "log10_rate_once_there_per_s": 7.8, "log10_rate_at_1_bar_per_s": -2.1, "its_range_over_the_methods": [-3.4, -0.9], "free_energy_of_reaction_eV": 3.1}}}}], "run_times": ["r²SCAN+rVV10 relaxation of the film alone, in VASP, 3 runs (104 atoms): 705 to 1,803 s each on 16 vCPUs (AMD EPYC, Intel Xeon).", "a search for the reaction's paths with the learned potential PET-MAD and D3(BJ), 3 runs (106 atoms): 5,911 to 6,448 s each on 8 vCPUs (AMD EPYC).", "r²SCAN+rVV10 search for the saddle and its two sides, in VASP, with the learned potential PET-MAD choosing the steps, 5 runs (106 atoms): 7,959 to 22,907 s each on 16 vCPUs (AMD EPYC, Intel Xeon).", "r²SCAN+rVV10 relaxation of the products, in VASP, with the learned potential PET-MAD choosing the steps, 6 runs (106 atoms): 814 to 1,382 s each on 16 vCPUs (AMD EPYC, Intel Xeon).", "single points in r²SCAN+rVV10, then rev-vdW-DF2, then r²SCAN, then PBE0-D3(BJ), in VASP, 19 runs (2 to 106 atoms): 176 to 14,568 s each on 16 vCPUs (AMD EPYC, Intel Xeon).", "r²SCAN+rVV10 vibrations of the reacting atoms, by finite differences, in VASP, 22 runs (104 to 106 atoms): 2,082 to 9,619 s each on 16 vCPUs (AMD EPYC, Intel Xeon).", "r²SCAN+rVV10 single points with no spin, opposed spins and as a triplet, in VASP, 11 runs (106 atoms): 1,780 to 3,283 s each on 16 vCPUs (AMD EPYC, Intel Xeon).", "r²SCAN+rVV10 relaxation of the film once the gas is taken out, in VASP, with the learned potential PET-MAD choosing the steps, 6 runs (104 atoms): 1,205 to 2,064 s each on 16 vCPUs (AMD EPYC, Intel Xeon).", "r²SCAN+rVV10 relaxation and vibrations of the free gas, in VASP (2 atoms): 303 s on 16 vCPUs (Intel Xeon)."]}